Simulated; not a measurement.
{"formula": "Rb2PuCl5", "space_group": "Pnma", "property": "relaxed structure and formation energy", "method": {"name": "r²SCAN+rVV10", "program": "dft", "known_error": "On compounds of Pa to Cm in our tests, with or without rVV10, it missed over 50 measured formation enthalpies by 0.07 to 0.08 eV per atom and 147 volumes by 2.2% on average."}, "notes": ["The values with spin–orbit coupling rest on a further run, with no atom moved and the spins started along c. All the others leave it out. With Pa to Cm we haven't tested the coupling's effect on the formation energy against measurement, and it can differ much between functionals and between programs.", "The hull is built from a list of measured and predicted phases of these elements, in the same method. Most of those were relaxed by a learned potential and then loosely by DFT, which in a few left the potential's cell as it was.", "In our tests the cohesive energies of Th to Cm missed by up to 1 eV per atom.", "The density takes Pu's mass number as 244.", "A label such as Cl1 counts that element's sites, in the structure's order.", "The formation energy is relative to bcc Rb, distorted δ-Pu (not its usual form, antiferromagnetic in r²SCAN+rVV10, unlike the real metal) and Cl₂ molecules.", "Our list of phases has no other structure of this formula, so none was compared.", "A partly filled 5f shell has several states in r²SCAN, and a calculation can end in one that is up to 0.1 eV per atom above the lowest, with another gap and another ranking of the magnetic orders.", "The moments on plutonium are the spins alone, without the orbital moment, which opposes the spin and is usually as large or larger. The real moments on plutonium, and their order, may be quite different, or they may vanish. With five 5f electrons plutonium's real moment is about 1 μB at most, and with six it is zero, so a larger spin here doesn't mean a larger real moment.", "Plutonium has no stable isotope, so this crystal is radioactive.", "With spin–orbit coupling a gap in r²SCAN+rVV10 is usually too narrow, so it needn't be nearer the real one than the gap without.", "r²SCAN+rVV10 can choose the wrong magnetic order, or give one to a crystal that really has none."], "caution": "Some of these results are doubtful; see the notes after them.", "structure": {"cell": {"a": 12.87, "b": 8.952, "c": 8.043}, "sites": [["Rb", "8d", 0.1686, 0.0081, 0.065], ["Pu", "4c", 0.0035, 0.25, 0.5659], ["Cl", "4c", 0.0089, 0.25, 0.9129], ["Cl", "4c", 0.1835, 0.25, 0.3865], ["Cl", "4c", 0.2981, 0.25, 0.8479], ["Cl", "8d", 0.0707, 0.541, 0.6691]], "relaxed_in": "r²SCAN+rVV10", "before_relaxation": {"source": "a measured one from the Crystallography Open Database", "space_group": "Pnma", "cell": {"a": 13.093, "b": 8.909, "c": 8.178}, "sites": [["Rb", "8d", 0.1888, 0.0133, 0.0279], ["Pu", "4c", 0.0094, 0.25, 0.5658], ["Cl", "4c", 0.0127, 0.25, 0.9183], ["Cl", "4c", 0.1734, 0.25, 0.3636], ["Cl", "4c", 0.3189, 0.25, 0.8046], ["Cl", "8d", 0.0673, 0.5407, 0.6495]]}}, "values": {"formation_energy_eV_per_atom": -2.468, "energy_above_hull_meV_per_atom": 0, "cohesive_energy_eV_per_atom": 3.96, "band_gap_eV": 0.96, "gap_is_direct": true, "least_direct_gap_eV": 0.96, "density_g_per_cm3": 4.24, "volume_Å3_per_atom": 28.96, "magnetic_order": "ferromagnetic", "kind_of_order_is_decided_in_this_method": false, "net_moment_μB_per_formula_unit": 5.0, "formation_energy_with_spin_orbit_eV_per_atom": -2.453, "band_gap_with_spin_orbit_eV": 0.78, "dimensions_of_bonding": 3, "is_polar": false, "nearest_neighbours_Å": {"Pu–Cl": 2.73, "Rb–Cl": 3.23}, "neighbours": {"Rb": "9 Cl at 3.23 to 3.76 Å", "Pu": "7 Cl at 2.73 to 2.87 Å", "Cl1": "1 Pu at 2.79 Å and 4 Rb (2 at 3.23 and 2 at 3.26 Å)", "Cl2": "1 Pu at 2.73 Å and 4 Rb (2 at 3.32 and 2 at 3.38 Å)", "Cl3": "1 Pu at 2.73 Å and 4 Rb (2 at 3.24 and 2 at 3.27 Å)", "Cl4": "2 Pu at 2.83 and 2.87 Å (108° apart) and 3 Rb (1 at 3.45, 1 at 3.47 and 1 at 3.76 Å)"}, "lowest_mixture_of_other_formulas": [{"formula": "PuCl3", "space_group": "P6_3/m", "share_of_atoms": 0.5, "formation_energy_eV_per_atom": -2.514, "structure_is_from": "the Materials Project"}, {"formula": "RbCl", "space_group": "Pm-3m", "share_of_atoms": 0.5, "formation_energy_eV_per_atom": -2.282, "structure_is_from": "the Materials Project"}], "energy_above_that_mixture_meV_per_atom": -70}, "measured": ["Measured at an unlisted temperature: a = 13.093 Å, b = 8.909 Å and c = 8.178 Å (Morss and Fujino, Journal of Solid State Chemistry 72, 353, 1988; COD 1530439). The relaxed volume is 2.9% smaller. In the measured cell, the relaxed fractional coordinates put the farthest atom 0.45 Å from its measured place.", "Measured: volume 29.81 Å³/atom (diffraction)."], "notes_on_the_results": {"notes": ["DFT reaches this structure both by itself and after a learned potential has taken the relaxation's first steps. No distortion of lower symmetry was looked for, except any that an order of spins or orbitals brings, so the crystal may be unstable against one.", "The crystal's relaxation moved far from the starting structure.", "Through its 7 Cl, Pu shares edges with 2 Pu. That count leaves out Rb.", "The RbCl in the mixture lies 5 meV per atom below its usual form, which is in space group Fm-3m (COD 9009736).", "The relaxed crystal is itself among the listed phases, one from the Materials Project, and the Materials Project or the COD lists a sample in its space group.", "The magnetic order is undecided, since the lowest states are too close to rank with confidence.", "The band gap is direct, at Γ. Both edges of the gap belong to the majority spin. The valence bands are as high at the zone-boundary point k = (0, 0.5, 0), to within 0.01 eV. r²SCAN puts the filled 5f levels of plutonium too high and the empty ones too low, so the real gap may be much wider than r²SCAN's, as it was by 1.5 to 2 eV in our tests of three dioxides. Here k is in the reciprocal axes of the conventional cell.", "Its band edges weren't searched for again with spin–orbit coupling, so its gap with that may be too wide."]}, "run_times": {"relaxation_and_ground_state": ["The learned potential PET-OMat, first guess at the structure, which DFT may not use (32 atoms): 9 s on 4 vCPUs (Intel Xeon).", "r²SCAN+rVV10 single point, 19 runs (spin-polarised): from 73 s (32 atoms, 12 k-points) to 14 min (64 atoms, 3×3×3 k-mesh) on 16 vCPUs (AMD EPYC), summing to 62 min.", "r²SCAN+rVV10 relaxation, 2 runs (32 atoms, spin-polarised, 7 steps): 5.5 min (12 k-points) and 8.3 min (24 k-points) on 16 vCPUs (AMD EPYC).", "r²SCAN+rVV10 single point with band energies, 3 runs (32 atoms, spin-polarised): from 2.1 min (18 k-points, bands at 16 k-points) to 4.2 min (54 k-points, bands at 59 k-points) on 16 vCPUs (AMD EPYC), summing to 9.6 min.", "r²SCAN+rVV10+SOC single point with band energies (32 atoms, 18 k-points, bands at 16 k-points): 14 min on 16 vCPUs (AMD EPYC).", "Together these used 27 vCPU-hours."]}}